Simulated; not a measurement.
{"formula": "InTa3Se6", "space_group": "P6_3/mcm", "property": "band gap", "method": {"name": "HSE06, without phonons or spin–orbit coupling, but for the values that name the coupling", "program": "dft", "known_error": "In our tests HSE06 closed several narrow gaps, of up to 0.3 eV, and an optical one of 0.75 eV. A zero can also be false where the real crystal has a lower symmetry."}, "notes": ["The calculation keeps the crystal's symmetry, so it could miss a gap that needs orbitals or charges to order, or atoms to pair."], "values": {"band_gap_eV": 0.0, "band_gap_with_spin_orbit_eV": 0.0}, "structure": {"cell": {"a": 5.992, "c": 15.98}, "sites": [["In", "2b", 0, 0, 0], ["Ta", "2a", 0, 0, 0.25], ["Ta", "4c", "1/3", "2/3", 0.25], ["Se", "12k", 0.3345, 0, 0.1464]], "relaxed_in": "r²SCAN+rVV10", "starting_structure": "a guess, made by putting other elements into another crystal's structure, and relaxing or resizing it with learned potentials"}, "ground_state": {"method": "r²SCAN+rVV10", "program": "dft", "energy_above_hull_meV_per_atom": 4, "band_gap_eV": 0.0, "band_gap_with_spin_orbit_eV": 0.0, "magnetic_order": "none"}, "notes_on_the_results": {"notes": ["When HSE06 is made self-consistent with spin–orbit coupling, there is still no gap."]}, "run_times": {"this_property": ["HSE06 single point with band energies (20 atoms, 50 k-points, bands at 5 k-points): 1.7 min on 32 vCPUs (Intel Xeon).", "HSE06 single point (20 atoms, 50 k-points): 33 s on 16 vCPUs (AMD EPYC).", "r²SCAN+SOC single point with band energies (20 atoms, 108 k-points, with a search for the band edges over many further k-points): 61 s on 16 vCPUs (Intel Xeon).", "HSE06+SOC single point with band energies (20 atoms, 50 k-points, bands at 2 k-points): 52 min on 8 vCPUs (Intel Xeon).", "r²SCAN single point (20 atoms, 32 k-points): 21 s on 4 vCPUs (Intel Xeon).", "r²SCAN single point (20 atoms, 324 k-points): 38 s on 16 vCPUs (Intel Xeon).", "r²SCAN single point with band energies (20 atoms, 147 k-points, bands at 72 k-points): 42 s on 16 vCPUs (Intel Xeon).", "Together these used 8.7 vCPU-hours."]}}